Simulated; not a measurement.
{"formula": "BaBi2Se4", "space_group": "Cmcm", "property": "band gap", "method": {"name": "HSE06, without phonons or spin–orbit coupling, but for the values that name the coupling", "program": "dft", "known_error": "In our tests on 56 compounds of Tl, Pb or Bi, HSE06 without spin–orbit coupling missed the measured gap by 0.5 eV on average, and was usually too wide."}, "notes": ["The change that spin–orbit coupling makes to the gap is from HSE06 made self-consistent with it.", "The gap with the coupling is the one to compare with measurement.", "In our tests on 16 gaps under 4 eV, HSE06 with the coupling was 0.2 eV narrower than measured on average, and it can be 1 eV narrower in an ionic crystal.", "Coordinates of k are in the reciprocal axes of the conventional cell.", "The remaining notes are on the crystal's structure and ground state.", "The ground state's two gaps alone don't show whether spin–orbit coupling has inverted the bands."], "caution": "Some of these results are doubtful; see the notes after them.", "values": {"band_gap_eV": 1.11, "gap_type": "direct", "valence_top_at": "zone-boundary point k = (0, 1, 0)", "conduction_bottom_at": "zone-boundary point k = (0, 1, 0)", "least_direct_gap_eV": 1.11, "band_gap_with_spin_orbit_eV": 0.36, "least_direct_gap_with_spin_orbit_eV": 0.36}, "structure": {"cell": {"a": 4.261, "b": 13.914, "c": 14.407}, "sites": [["Ba", "4c", 0, 0.1114, 0.25], ["Bi", "8f", 0, 0.3655, 0.0689], ["Se", "4a", 0, 0, 0], ["Se", "4c", 0, 0.4427, 0.25], ["Se", "8f", 0, 0.2687, 0.6146]], "relaxed_in": "r²SCAN+rVV10", "starting_structure": "a calculated one from the Alexandria database"}, "ground_state": {"method": "r²SCAN+rVV10", "program": "dft", "energy_above_hull_meV_per_atom": 39, "band_gap_eV": 0.89, "band_gap_with_spin_orbit_eV": 0.24, "magnetic_order": "none"}, "notes_on_the_results": {"notes": ["In so narrow a gap the coupling may have inverted the bands, which this calculation doesn't check.", "The remaining notes are on the crystal's structure and ground state.", "The crystal lies 39 meV per atom above another structure of this formula, one built by analogy with a form of BaBi₂S₄, in space group P-6."]}, "run_times": {"this_property": ["HSE06 single point with band energies (14 atoms, 40 k-points, bands at 5 k-points): 31 s on 32 vCPUs (AMD EPYC).", "HSE06 single point with band energies, 2 runs (14 atoms, bands at 5 k-points): 24 s (12 k-points) and 34 s (24 k-points) on 16 vCPUs (AMD EPYC).", "HSE06+SOC single point (14 atoms, 24 k-points): 2.2 min on 32 vCPUs (AMD EPYC).", "HSE06+SOC single point with band energies, 2 runs (14 atoms, 24 k-points, bands at 4 k-points): 6.4 to 7.8 min each on 16 vCPUs.", "Together these used 5.5 vCPU-hours."]}}